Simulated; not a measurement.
{"formula": "Fe3NiB2", "space_group": "Fmm2", "property": "magnetic moments under pressure", "method": {"name": "r²SCAN, from cells of slightly less and more volume with the shape and atoms relaxed, at 0 K", "program": "dft", "known_error": "In our tests of r²SCAN on three strongly magnetic metals, the net moment's fall with pressure was within 12% of the measured one in two of them, but three times too small in YFe₂, and in 29 crystals whose d ln m/d ln V was 1 or more, another meta-GGA found no magnetic order in half, and typically differed by a factor of two in the rest."}, "notes": ["The remaining notes are on the crystal's structure and ground state.", "r²SCAN puts the magnetic metals Cr, Fe and Co too low in energy beside many of their compounds, so one that has been made can seem unstable, most of all where that element is among its competing phases.", "r²SCAN can give a metal moments that are too large, or that the real one lacks, and can choose the wrong order."], "structure": {"cell": {"a": 4.2, "b": 7.152, "c": 7.188}, "sites": [["Fe", "4a", 0, 0, 0], ["Fe", "8c", 0, 0.165, 0.3367], ["Ni", "4a", 0, 0, 0.6656], ["B", "8b", 0.25, 0.25, 0.0872]], "relaxed_in": "r²SCAN", "starting_structure": "a calculated one from the Open Quantum Materials Database"}, "values": {"log_moment_slope_with_log_volume": 0.71, "hydrostatic_bulk_modulus_GPa": 245}, "ground_state": {"method": "r²SCAN", "program": "dft", "energy_above_hull_meV_per_atom": 21, "magnetic_order": "ferromagnetic"}, "notes_on_the_results": {"notes": ["With 2% less and more volume (steps of 0.02 in ln V), and the shape and atoms relaxed, in the same magnetic order, the pressure changes by +5.11 and −4.69 GPa, which is a bulk modulus of 245 GPa. Each 1% of volume changes a by 0.36%, b by 0.31% and c by 0.33%.", "The integral of the spin density's size, which is 1.44 μB per atom, changes by −1.46% when squeezed and by +1.37% when stretched, so d ln m/d ln V is 0.71. The net moment changes by −0.086 and +0.076 μB per formula unit."]}, "run_times": {"this_property": ["r²SCAN relaxation in a fixed cell, 6 runs (6 atoms, 12×12×12 k-mesh, spin-polarised): from 15 s (1 step) to 26 s (4 steps) on 16 vCPUs (AMD EPYC), summing to 2.1 min."]}}